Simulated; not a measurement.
{"formula": "K4CdAsP", "space_group": "R3m", "property": "band gap", "method": {"name": "HSE06, without phonons or spin–orbit coupling, but for the values that name the coupling", "program": "dft", "known_error": "In our tests on 150 semiconductors to which it gave 1 to 4 eV, HSE06 missed the measured gap by 0.3 eV on average, and was up to about 1 eV too narrow in ionic ones."}, "notes": ["Coordinates of k are in the reciprocal axes of the conventional cell."], "structure": {"cell": {"a": 5.69, "c": 27.307}, "sites": [["K", "3a", 0, 0, 0], ["K", "3a", 0, 0, 0.1814], ["K", "3a", 0, 0, 0.3979], ["K", "3a", 0, 0, 0.5841], ["Cd", "3a", 0, 0, 0.7894], ["As", "3a", 0, 0, 0.88], ["P", "3a", 0, 0, 0.7019]], "relaxed_in": "r²SCAN+rVV10", "starting_structure": "a calculated one from the Open Quantum Materials Database"}, "values": {"band_gap_eV": 1.39, "gap_type": "indirect", "valence_top_at": "zone-boundary point k = (0, 0.5, 1)", "conduction_bottom_at": "Γ", "least_direct_gap_eV": 1.48, "least_direct_gap_at": "Γ", "band_gap_with_spin_orbit_eV": 1.39}, "ground_state": {"method": "r²SCAN+rVV10", "program": "dft", "energy_above_hull_meV_per_atom": 0, "band_gap_eV": 1.04, "magnetic_order": "none"}, "notes_on_the_results": {"notes": ["Spin–orbit coupling doesn't change the gap in r²SCAN on this structure, and so is taken not to change HSE06's."]}, "run_times": {"this_property": ["HSE06 single point with band energies (7 atoms, 64 k-points, bands at 2 k-points): 40 s on 16 vCPUs (Intel Xeon).", "r²SCAN single point, 2 runs (7 atoms): 11 s (32 k-points) and 14 s (196 k-points) on 4 vCPUs (Intel Xeon).", "r²SCAN single point with band energies, 2 runs (7 atoms, 32 k-points): 16 s (bands at 21 k-points) and 23 s (bands at 47 k-points) on 4 vCPUs (Intel Xeon).", "r²SCAN+SOC single point with band energies (7 atoms, 32 k-points, with a search for the band edges over many further k-points): 26 s on 16 vCPUs (Intel Xeon).", "Together these used 22 vCPU-minutes.", "Of these, the runs added for a study of the band edges with spin–orbit coupling (methods run: r²SCAN, r²SCAN+SOC) used 11 vCPU-minutes.", "A calculation may also rest on runs that weren't added for it."]}}